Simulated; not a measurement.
{"material": "amorphous Ga₈₉Sn₁₁ oxide", "family": "amorphous oxide semiconductors", "design": {"base": "Ga", "second": "Sn", "second_percent": 11, "third": null, "third_percent": 0, "fourth": null, "fourth_percent": 0}, "nominal_atomic_percent": {"Ga": 34.83, "O": 60.86, "Sn": 4.31}, "method": "One cell of this glass, which learned potentials quenched from the melt and DFT then relaxed. One cell's values scatter about the glass's. Springs kept the hot anions from pairing. So fast a quench leaves more disorder than a real glass has, and the composition may really crystallise or unmix. VASP then calculated the cells in r²SCAN+rVV10 at one k-point, without spin. A learned potential proposes how the ions follow a strain or a field, and directions in which it slides are pinned. That can leave one cell's modulus a fifth too high. The moduli are Voigt's averages, an upper bound. Neighbours are counted within 1.32 times the cation's usual distance to its three nearest anions, and their means are over the cations. The mean bond length averages each kind of bond's median. The formation energy is from the elements' crystals and molecules, with no correction. The electrons' responses are plain r²SCAN's. The spectrum is of independent electrons on a finer mesh, with the empty bands raised by HSE06's shift. Tauc's line is fitted where α is 30,000 to 200,000 per cm, and no gap is given where it ends well below the cells' lowest transitions. The index is at 633 nm, from ε∞ in a finite field, with that spectrum's dispersion.", "check_against_measurements": {"summary": "Against measurements on dense films and bulk glasses of oxides and oxynitrides, this method's mean error, and its root-mean-square error in a change, were: density 1% low and 5% (45 cases); Young's modulus 18% low and 21% (29 cases); index 1% high and 3% (34 cases); dielectric constant κ 3% low and 37% (76 cases); Tauc gap 13% low and 23% (31 cases, and 1 with no value). Over amorphous materials of all sorts, they were 1% high and 2% for 50 bond lengths, and 1% high and 13% for 53 coordination numbers. No formation energy or thermal conductivity was compared.", "properties": {"density": {"bar": "met", "least_change_taken_as_resolved": "12%"}, "Young's modulus": {"bar": "missed, with an error in a change of 21% (23% among films), against a bar of 11% and 64% for predicting no change", "least_change_taken_as_resolved": "26%"}, "refractive index": {"bar": "missed, with an error in a change of 4.1% among films, against a bar of 3.5% and 19% for predicting no change", "least_change_taken_as_resolved": "7%"}, "dielectric constant κ": {"bar": "missed, with an error in a change of 37% (45% among films), against a bar of 15% and 90% for predicting no change", "least_change_taken_as_resolved": "57%"}, "mean bond length": {"bar": "missed, with an error in a change of 2.7% among films, against a bar of 2% and 22% for predicting no change", "least_change_taken_as_resolved": "4%"}, "mean coordination number": {"bar": "missed, with an error in a change of 13% (15% among films), against a bar of 10% and 69% for predicting no change", "least_change_taken_as_resolved": "17%"}}}, "atoms_in_the_cell": {"Ga": 36, "O": 62, "Sn": 4}, "density_g_per_cm3": 5.501, "mean_coordination": 4.725, "mean_bond_length_angstrom": 1.909, "formation_energy_ev_per_atom": -1.992, "static_dielectric_constant": 11.687, "refractive_index": 1.918, "electronic_dielectric_constant": 3.568, "hse06_gap_between_levels_at_gamma_ev": 3.536, "failures": ["It gave no elastic constants. They came out unstable, which this method's noise can cause."], "structure_from_the_learned_potential": {"cubic_cell_side_angstrom": 10.654, "positions_angstrom": {"Ga": [[7.123, 3.365, 4.064], [8.68, 8.442, 4.238], [4.662, 7.947, 8.482], [4.881, 3.65, 7.548], [2.206, 9.688, 7.478], [1.514, 2.071, 6.024], [4.999, 0.525, 1.579], [0.711, 8.872, 2.187], [9.774, 8.747, 7.123], [6.182, 8.387, 0.451], [8.554, 5.847, 6.0], [7.686, 3.443, 7.339], [1.212, 7.684, 9.465], [3.133, 10.437, 4.502], [6.694, 5.457, 9.861], [1.884, 4.089, 1.609], [2.493, 4.736, 6.486], [1.692, 0.794, 2.025], [8.468, 10.379, 1.632], [6.821, 6.4, 2.873], [10.38, 2.286, 0.475], [6.768, 8.558, 6.465], [3.702, 7.502, 5.498], [0.207, 10.422, 9.921], [9.01, 7.484, 0.418], [5.108, 3.936, 1.603], [3.011, 7.129, 2.448], [9.939, 5.145, 9.129], [8.175, 0.289, 8.297], [9.023, 4.64, 1.489], [3.8, 3.095, 4.301], [9.125, 1.288, 5.83], [3.214, 9.653, 0.093], [2.125, 2.353, 8.888], [7.155, 2.258, 0.096], [0.757, 6.977, 4.94]], "O": [[3.661, 5.029, 8.06], [5.734, 7.378, 1.844], [8.54, 6.26, 9.775], [10.206, 5.558, 5.126], [2.316, 3.581, 10.403], [2.554, 8.612, 1.438], [5.054, 9.813, 0.231], [6.684, 9.821, 7.818], [4.928, 0.04, 5.845], [9.133, 4.743, 7.556], [8.98, 10.284, 6.511], [3.141, 0.712, 0.912], [8.75, 1.389, 0.717], [8.467, 6.372, 1.82], [4.989, 4.961, 0.048], [2.194, 6.498, 6.026], [1.271, 7.399, 3.249], [3.488, 3.579, 2.512], [9.473, 9.789, 8.957], [9.432, 9.197, 2.743], [3.166, 7.397, 9.482], [0.607, 1.568, 9.695], [6.212, 4.664, 2.931], [8.275, 7.522, 6.957], [2.822, 1.577, 4.819], [4.142, 4.074, 5.834], [2.724, 9.098, 5.725], [6.006, 7.312, 9.567], [0.239, 10.518, 1.122], [0.294, 4.845, 2.31], [7.443, 4.07, 0.403], [7.764, 6.813, 4.416], [10.547, 2.139, 5.092], [1.803, 9.607, 9.551], [3.95, 2.116, 8.436], [6.436, 4.443, 8.338], [0.822, 8.331, 7.71], [0.113, 7.966, 0.357], [8.789, 1.954, 7.554], [9.982, 3.993, 10.625], [7.585, 4.272, 5.625], [3.979, 9.714, 8.311], [6.106, 2.322, 6.941], [0.86, 2.421, 1.974], [6.821, 1.158, 9.326], [7.934, 8.992, 0.454], [1.573, 10.272, 3.391], [1.797, 3.923, 4.794], [6.822, 0.153, 2.332], [10.201, 8.304, 5.296], [0.991, 5.862, 9.228], [1.563, 3.366, 7.392], [8.772, 3.627, 3.076], [1.614, 0.744, 7.334], [7.104, 9.295, 4.795], [5.518, 2.362, 3.934], [2.645, 5.797, 1.212], [7.826, 1.569, 4.603], [4.497, 10.471, 3.249], [5.144, 7.584, 6.709], [4.123, 6.974, 3.858], [5.573, 2.21, 1.039]], "Sn": [[5.25, 0.658, 7.773], [6.178, 0.425, 4.306], [10.581, 3.899, 4.024], [3.112, 5.382, 9.932]]}}, "structure_relaxed_by_dft": {"cubic_cell_side_angstrom": 10.628, "positions_angstrom": {"Ga": [[7.091, 3.344, 4.039], [8.66, 8.393, 4.214], [4.67, 7.944, 8.47], [4.884, 3.64, 7.517], [2.187, 9.662, 7.472], [1.499, 2.073, 6.005], [4.985, 0.539, 1.591], [0.766, 8.82, 2.191], [9.756, 8.688, 7.104], [6.15, 8.389, 0.45], [8.536, 5.81, 5.973], [7.685, 3.417, 7.313], [1.221, 7.676, 9.471], [3.138, 10.398, 4.515], [6.691, 5.451, 9.822], [1.868, 4.137, 1.602], [2.49, 4.722, 6.473], [1.678, 0.815, 2.067], [8.481, 10.36, 1.641], [6.645, 6.425, 2.918], [10.351, 2.303, 0.502], [6.758, 8.502, 6.443], [3.701, 7.461, 5.504], [0.185, 10.412, 9.916], [8.983, 7.481, 0.443], [5.079, 3.926, 1.572], [3.216, 7.162, 2.396], [9.93, 5.128, 9.104], [8.151, 0.255, 8.281], [8.949, 4.67, 1.487], [3.774, 3.097, 4.272], [9.105, 1.265, 5.819], [3.219, 9.692, 0.065], [2.111, 2.352, 8.873], [7.139, 2.253, 0.081], [0.778, 6.928, 4.883]], "O": [[3.661, 5.019, 8.035], [5.546, 7.375, 1.812], [8.539, 6.251, 9.755], [10.172, 5.522, 5.065], [2.295, 3.586, 10.385], [2.605, 8.616, 1.409], [5.06, 9.839, 0.205], [6.652, 9.769, 7.797], [4.9, 0.028, 5.831], [9.134, 4.722, 7.522], [8.955, 10.23, 6.498], [3.12, 0.758, 0.929], [8.724, 1.389, 0.707], [8.316, 6.39, 1.817], [4.978, 4.956, 0.021], [2.187, 6.475, 6.022], [1.413, 7.378, 3.245], [3.461, 3.575, 2.484], [9.443, 9.731, 8.955], [9.43, 9.132, 2.724], [3.167, 7.388, 9.444], [0.597, 1.58, 9.688], [6.159, 4.651, 2.922], [8.259, 7.469, 6.951], [2.806, 1.569, 4.795], [4.145, 4.064, 5.807], [2.721, 9.056, 5.733], [6.017, 7.299, 9.548], [0.231, 10.514, 1.147], [0.261, 4.897, 2.281], [7.405, 4.068, 0.397], [7.688, 6.789, 4.42], [10.515, 2.125, 5.059], [1.783, 9.605, 9.531], [3.939, 2.113, 8.418], [6.439, 4.43, 8.302], [0.826, 8.291, 7.702], [0.125, 7.946, 0.396], [8.788, 1.931, 7.551], [9.94, 3.997, 10.607], [7.555, 4.243, 5.601], [3.962, 9.706, 8.317], [6.102, 2.292, 6.906], [0.832, 2.453, 2.034], [6.796, 1.143, 9.293], [7.898, 8.983, 0.467], [1.566, 10.227, 3.405], [1.798, 3.919, 4.759], [6.818, 0.145, 2.334], [10.186, 8.25, 5.271], [1.006, 5.85, 9.216], [1.539, 3.37, 7.379], [8.738, 3.598, 3.041], [1.606, 0.751, 7.323], [7.089, 9.265, 4.779], [5.485, 2.332, 3.899], [2.677, 5.819, 1.204], [7.802, 1.554, 4.595], [4.488, 10.397, 3.238], [5.14, 7.543, 6.71], [4.237, 6.912, 3.896], [5.557, 2.207, 1.022]], "Sn": [[5.237, 0.654, 7.757], [6.159, 0.409, 4.296], [10.56, 3.864, 3.962], [3.105, 5.38, 9.897]]}}, "run_times": ["melt and quench on the learned potential PET-MAD-S 1.6, 6 runs (97 to 102 atoms): 1,777 to 3,747 s each on 16 vCPUs (AMD EPYC, Intel Xeon).", "r²SCAN+rVV10 relaxation in VASP, 6 runs (97 to 102 atoms): 686 to 1,814 s each on 16 vCPUs (AMD EPYC, Intel Xeon).", "r²SCAN response to a field in VASP, 4 runs (97 to 102 atoms): 1,271 to 2,973 s each on 16 vCPUs (AMD EPYC, Intel Xeon).", "r²SCAN+rVV10 force constants in VASP, 4 runs (97 to 102 atoms): 1,027 to 1,930 s each on 16 vCPUs (AMD EPYC, Intel Xeon).", "r²SCAN+rVV10 elastic constants in VASP, 5 runs (97 to 100 atoms): 1,556 to 2,933 s each on 16 vCPUs (AMD EPYC, Intel Xeon).", "HSE06 levels in VASP, 4 runs (97 to 102 atoms): 233 to 294 s each on 16 vCPUs (AMD EPYC, Intel Xeon).", "r²SCAN optical spectrum in VASP, 4 runs (97 to 102 atoms): 1,084 to 2,565 s each on 16 vCPUs (AMD EPYC, Intel Xeon).", "r²SCAN+rVV10 elastic constants in VASP, with no result: 3,335 s on 16 vCPUs (AMD EPYC)."]}